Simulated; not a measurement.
{"formula": "Y3CoB7", "space_group": "Cmcm", "property": "relaxed structure and formation energy", "method": {"name": "r²SCAN", "program": "dft", "known_error": "On magnetic metals in our tests, it missed measured formation enthalpies by 0.08 eV per atom and volumes by 2% on average. Its competing phases and elements may have used any of our builds. Put on one zero, their energies agreed within 0.13 meV per atom in nine of ten, but about one magnetic run in fifty ended in another state."}, "notes": ["A learned potential took the relaxation's first steps, and DFT finished it. No distortion of lower symmetry was looked for, except any that an order of spins or orbitals brings, so the crystal may be unstable against one.", "The hull is built from a list of measured and predicted phases of these elements, in the same method. Most of those were relaxed by a learned potential and then loosely by DFT, which in a few left the potential's cell as it was.", "In our tests the cohesive energies of 22 transition metals missed by 0.4 eV per atom on average, and a compound carries its elements' errors in proportion.", "The states at the Fermi level are averaged over about 0.1 eV.", "A label such as Y1 counts that element's sites, in the structure's order.", "The formation energy is relative to hcp Y (ferromagnetic in r²SCAN, unlike the real metal; the moments lower that metal by about 40 meV per Y atom), ferromagnetic fcc Co (lower in r²SCAN than its usual form) and α-rhombohedral B.", "Our list of phases has no other structure of this formula, so none was compared.", "r²SCAN puts the magnetic metals Cr, Fe and Co too low in energy beside many of their compounds, so one that has been made can seem unstable, most of all where that element is among its competing phases. In our tests, the formation energies of CoSb, Co₂P, Zr₂Co, HfCo₂, FeGe, FeSi and Cr₃Si lay about 0.1 to 0.2 eV per atom above measured ones, but those of Pt's alloys with Cr or Fe (CrPt₃, FePt, FePt₃ and Fe₃Pt) lay about as far below.", "r²SCAN can give a metal moments that are too large, or that the real one lacks, and can choose the wrong order."], "values": {"formation_energy_eV_per_atom": -0.588, "energy_above_hull_meV_per_atom": 44, "cohesive_energy_eV_per_atom": 6.08, "band_gap_eV": 0.0, "states_at_fermi_level_per_eV_per_atom": 0.22, "unenhanced_sommerfeld_coefficient_mJ_per_K2_per_mol_of_atoms": 0.52, "density_g_per_cm3": 5.32, "volume_Å3_per_atom": 11.39, "magnetic_order": "antiferromagnetic", "kind_of_order_is_decided_in_this_method": true, "net_moment_μB_per_formula_unit": 0.0, "dimensions_of_bonding": 3, "is_polar": false, "nearest_neighbours_Å": {"B–B": 1.71, "Co–B": 2.25, "Y–B": 2.61}, "neighbours": {"Y1": "11 B (10 at 2.64 to 2.68 and 1 at 3.42 Å), 1 Co at 2.98 Å and 8 Y (2 at 3.41, 4 at 3.42 and 2 at 3.63 Å)", "Y2": "11 B at 2.61 to 2.72 Å, 2 Co at 3.01 and 3.07 Å and 7 Y at 3.41 to 3.63 Å", "Co": "10 B (2 at 2.25, 4 at 2.26 and 4 at 2.28 Å) and 5 Y (1 at 2.98, 2 at 3.01 and 2 at 3.07 Å)", "B1": "2 B at 1.71 Å (112° apart), 2 Co at 2.25 Å and 5 Y (4 at 2.67 and 1 at 3.42 Å)", "B2": "3 B (1 at 1.91 and 2 at 1.95 Å) and 6 Y at 2.64 to 2.72 Å", "B3 and B4": "3 B at 1.71 to 1.96 Å, 2 Co at 2.26 to 2.28 Å and 4 Y at 2.61 to 2.65 Å"}, "shortest_distances_of_other_pairs_Å": {"Co–Co": 3.41}, "lowest_mixture_of_other_formulas": [{"formula": "Y2B5", "space_group": "P2_1/c", "share_of_atoms": 0.742, "formation_energy_eV_per_atom": -0.668, "structure_is_by_analogy": true}, {"formula": "YCo2B2", "space_group": "I4/mmm", "share_of_atoms": 0.208, "formation_energy_eV_per_atom": -0.526, "structure_is_from": "the Materials Project"}, {"formula": "Y5Co2B6", "space_group": "R-3m", "share_of_atoms": 0.049, "formation_energy_eV_per_atom": -0.52, "structure_is_by_analogy": true}], "energy_above_that_mixture_meV_per_atom": 44}, "structure": {"cell": {"a": 3.41, "b": 15.74, "c": 9.336}, "sites": [["Y", "4c", 0, 0.2438, 0.25], ["Y", "8f", 0, 0.1053, 0.5609], ["Co", "4c", 0, 0.0545, 0.25], ["B", "4c", 0, 0.4611, 0.25], ["B", "8f", 0, 0.2724, 0.5332], ["B", "8f", 0, 0.3705, 0.6531], ["B", "8f", 0, 0.4782, 0.5981]], "relaxed_in": "r²SCAN", "before_relaxation": {"source": "a calculated one from the Alexandria database", "space_group": "Cmcm", "cell": {"a": 3.409, "b": 15.756, "c": 9.341}, "sites": [["Y", "4c", 0, 0.2436, 0.25], ["Y", "8f", 0, 0.1053, 0.5612], ["Co", "4c", 0, 0.0543, 0.25], ["B", "4c", 0, 0.4613, 0.25], ["B", "8f", 0, 0.2723, 0.5327], ["B", "8f", 0, 0.3699, 0.653], ["B", "8f", 0, 0.4782, 0.5977]]}}, "notes_on_the_results": {"notes": ["The relaxed crystal is itself among the listed phases, one built by analogy with a form of Y₃FeB₇."]}, "run_times": {"relaxation_and_ground_state": ["The learned potential PET-OMat, first guess at the structure, which DFT may not use (22 atoms): 8 s on 4 vCPUs (AMD EPYC).", "r²SCAN single point, 5 runs (22 atoms): from 15 s (160 k-points, light settings) to 51 s (40 k-points, spin-polarised) on 4 vCPUs, summing to 2.1 min.", "r²SCAN single point, 13 runs: from 9 s (22 atoms, 192 k-points, light settings) to 5.1 min (88 atoms, 48 k-points, spin-polarised, light settings) on 16 vCPUs (AMD EPYC), summing to 17 min.", "r²SCAN relaxation, 5 runs (22 atoms, spin-polarised): from 30 s (160 k-points, 6 steps) to 88 s (192 k-points, 9 steps) on 16 vCPUs (AMD EPYC), summing to 5.0 min.", "r²SCAN single point with band energies (22 atoms, 432 k-points, bands at 181 k-points, spin-polarised): 1.7 min on 16 vCPUs (AMD EPYC).", "Together these used 6.4 vCPU-hours."]}}